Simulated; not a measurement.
{"formula": "VMnCoAl", "space_group": "P4mm", "property": "relaxed structure and formation energy", "method": {"name": "r²SCAN", "program": "dft", "known_error": "On magnetic metals in our tests, it missed measured formation enthalpies by 0.08 eV per atom and volumes by 2% on average. Its competing phases and elements may have used any of our builds. Put on one zero, their energies agreed within 0.13 meV per atom in nine of ten, but about one magnetic run in fifty ended in another state."}, "notes": ["A learned potential took the relaxation's first steps, and DFT finished it. No distortion of lower symmetry was looked for, except any that an order of spins or orbitals brings, so the crystal may be unstable against one.", "The hull is built from a list of measured and predicted phases of these elements, in the same method. Most of those were relaxed by a learned potential and then loosely by DFT, which in a few left the potential's cell as it was.", "In our tests the cohesive energies of 22 transition metals missed by 0.4 eV per atom on average, and a compound carries its elements' errors in proportion.", "The states at the Fermi level are averaged over about 0.1 eV.", "Our list of phases has no other structure of this formula, so none was compared.", "r²SCAN puts the magnetic metals Cr, Fe and Co too low in energy beside many of their compounds, so one that has been made can seem unstable, most of all where that element is among its competing phases. In our tests, the formation energies of CoSb, Co₂P, Zr₂Co, HfCo₂, FeGe, FeSi and Cr₃Si lay about 0.1 to 0.2 eV per atom above measured ones, but those of Pt's alloys with Cr or Fe (CrPt₃, FePt, FePt₃ and Fe₃Pt) lay about as far below.", "r²SCAN can give a metal moments that are too large, or that the real one lacks, and can choose the wrong order."], "values": {"formation_energy_eV_per_atom": -0.272, "energy_above_hull_meV_per_atom": 127, "cohesive_energy_eV_per_atom": 4.33, "band_gap_eV": 0.0, "states_at_fermi_level_per_eV_per_atom": 0.3, "unenhanced_sommerfeld_coefficient_mJ_per_K2_per_mol_of_atoms": 0.71, "density_g_per_cm3": 6.77, "volume_Å3_per_atom": 11.75, "magnetic_order": "ferrimagnetic", "kind_of_order_is_decided_in_this_method": true, "net_moment_μB_per_formula_unit": 0.19, "dimensions_of_bonding": 3, "is_polar": true, "nearest_neighbours_Å": {"V–Mn": 2.4, "Co–Al": 2.48}, "neighbours": {"V": "4 Mn at 2.40 Å, 4 Co at 2.51 Å, 2 Al at 2.79 and 2.88 Å and 4 V at 2.88 Å", "Mn": "4 V at 2.40 Å, 4 Al at 2.54 Å, 2 Co at 2.73 and 2.95 Å and 4 Mn at 2.88 Å", "Co": "4 Al at 2.48 Å, 4 V at 2.51 Å, 2 Mn at 2.73 and 2.95 Å and 4 Co at 2.88 Å", "Al": "4 Co at 2.48 Å, 4 Mn at 2.54 Å, 2 V at 2.79 and 2.88 Å and 4 Al at 2.88 Å"}, "lowest_mixture_of_other_formulas": [{"formula": "Co2VAl", "space_group": "Fm-3m", "share_of_atoms": 0.5, "formation_energy_eV_per_atom": -0.439, "structure_is_from": "the Materials Project"}, {"formula": "Mn2VAl", "space_group": "Fm-3m", "share_of_atoms": 0.5, "formation_energy_eV_per_atom": -0.359, "structure_is_from": "the Materials Project"}], "energy_above_that_mixture_meV_per_atom": 127}, "structure": {"cell": {"a": 2.878, "c": 5.675}, "sites": [["V", "1a", 0, 0, 0], ["Mn", "1b", 0.5, 0.5, 0.2234], ["Co", "1b", 0.5, 0.5, 0.7426], ["Al", "1a", 0, 0, 0.4917]], "relaxed_in": "r²SCAN", "before_relaxation": {"source": "a calculated one from the Alexandria database", "space_group": "P4mm", "cell": {"a": 2.889, "c": 5.711}, "sites": [["V", "1a", 0, 0, 0], ["Mn", "1b", 0.5, 0.5, 0.221], ["Co", "1b", 0.5, 0.5, 0.7392], ["Al", "1a", 0, 0, 0.4882]]}}, "notes_on_the_results": {"notes": ["The formation energy is relative to bcc V, antiferromagnetic δ-Mn (lower in r²SCAN than its usual form), ferromagnetic fcc Co (lower in r²SCAN than its usual form) and fcc Al."]}, "run_times": {"relaxation_and_ground_state": ["The learned potential PET-OMat, first guess at the structure, which DFT may not use (4 atoms): 14 s on 4 vCPUs (AMD EPYC).", "r²SCAN single point, 6 runs (spin-polarised): from 40 s (4 atoms, 192 k-points) to 2.0 min (8 atoms, 400 k-points, light settings) on 4 vCPUs (Intel Xeon), summing to 5.8 min.", "r²SCAN relaxation, 2 runs (4 atoms, spin-polarised): 33 s (810 k-points, 6 steps) and 68 s (720 k-points, 13 steps) on 4 vCPUs (Intel Xeon).", "r²SCAN relaxation, 5 runs (spin-polarised): from 19 s (4 atoms, 4,608 k-points, 6 steps) to 30 s (8 atoms, 400 k-points, 7 steps) on 16 vCPUs, summing to 2.0 min.", "r²SCAN single point, 18 runs (light settings): from 7 s (4 atoms, 968 k-points) to 56 s (8 atoms, 512 k-points, spin-polarised) on 4 vCPUs (Intel Xeon), summing to 9.0 min.", "r²SCAN single point, 2 runs (8 atoms, 2,304 k-points, spin-polarised): 23 to 24 s each on 16 vCPUs (AMD EPYC).", "r²SCAN single point with band energies (4 atoms, 4,608 k-points, bands at 369 k-points, spin-polarised): 28 s on 16 vCPUs (Intel Xeon).", "Together these used 2.0 vCPU-hours."]}}